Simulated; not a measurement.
{"formula": "Zn4BeS5", "space_group": "I-4m2", "property": "self-trapping of a carrier as a small polaron", "of": {"carrier": "electron"}, "method": {"name": "r²SCAN supercell at one k-point, searched from several distortions in PBEsol, with the carrier's self-interaction avoided by taking its energy from an orbital of the distorted, neutral cell and its forces from a run with a twentieth of it", "program": "VASP 6.6.1, with our DFT code for the permittivities", "known_error": "In 34 cases in oxides and halides, of which only three were free holes, it agreed with measurement on whether a carrier traps itself."}, "notes": ["A starting distortion around a single atom was calculated for Zn and Be, and for no other element.", "Only a few of the crystal's bonds and sites were distorted, so a trap elsewhere isn't ruled out.", "The remaining notes are on the crystal's structure and ground state.", "The gap in r²SCAN is typically 20 to 30% too narrow, by our tests."], "structure": {"cell": {"a": 3.726, "c": 26.625}, "sites": [["Zn", "4e", 0, 0, 0.1981], ["Zn", "4e", 0, 0, 0.4057], ["Be", "2a", 0, 0, 0], ["S", "2c", 0, 0.5, 0.25], ["S", "4f", 0, 0.5, 0.042], ["S", "4f", 0, 0.5, 0.6462]], "relaxed_in": "r²SCAN", "starting_structure": "a calculated one, made by putting other elements into a structure from the Materials Project or the Crystallography Open Database and relaxing it with the learned potential PET-OMat"}, "values": {"trapping_energy_eV": 0.0}, "ground_state": {"method": "r²SCAN", "program": "our DFT code", "energy_above_hull_meV_per_atom": 22, "magnetic_order": "none"}, "notes_on_the_results": {"notes": ["The supercell has 90 atoms, and its images lie 11.2 Å apart. In that cell, at one mean-value k-point, away from Γ, VASP relaxed four starting distortions with PBEsol, in which none bound the electron, and then the likeliest of them with r²SCAN. In r²SCAN, at that k-point, the undistorted cell's lowest empty orbital is 54% on S and 44% on Zn, counting only what lies within spheres about the atoms, which would miss much of it if it is s-like.", "No self-trapped electron was found. From the likeliest starting structure it spread too far to count as localised in both functionals, even when the forces that it exerts on the atoms were artificially increased. So the trapping energy is given as 0. A large polaron, wider than the cell, isn't ruled out."]}, "run_times": {"this_property": ["Our DFT code, r²SCAN single point (10 atoms, 49 k-points): 4 s on 4 vCPUs (Intel Xeon 6975P-C).", "Our DFT code, r²SCAN DFPT Γ-point phonons, permittivity and Born charges with their ground state (10 atoms, 49 k-points, further k-points of its own for the field's response): 24 s on 16 vCPUs (AMD EPYC).", "pydefect, finite-size charge corrections: 3 s on 4 vCPUs (AMD EPYC)."]}}